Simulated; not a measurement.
{"formula": "Zr4Rh3Ir", "space_group": "I4/mmm", "property": "plasma frequency and Fermi velocity", "method": {"name": "r²SCAN", "program": "The DFT code and BoltzTraP2 26.3.1", "known_error": "In our tests on 28 metals, its plasma frequencies missed the measured ones by 13% in the median and were mostly too high, most of all in the magnets Fe and FeSn, at 1.7 and 2.6 times the measured."}, "notes": ["BoltzTraP2 interpolated the bands from 851 irreducible k-points. The sums over the Fermi surface are at 300 K, without spin–orbit coupling. The plasma frequency is Drude's, unscreened. All electrons are taken to have one mean free path λ, which isn't calculated. Correlations that make electrons heavier are left out."], "structure": {"cell": {"a": 4.614, "c": 13.333}, "sites": [["Zr", "8g", 0, 0.5, 0.1247], ["Rh", "2a", 0, 0, 0], ["Rh", "4e", 0, 0, 0.2415], ["Ir", "2b", 0, 0, 0.5]], "relaxed_in": "r²SCAN", "starting_structure": "a calculated one from the Alexandria database"}, "values": {"plasma_frequency_eV": 5.75, "rms_fermi_velocity_1e5_m_per_s": 5.25, "resistivity_times_mean_free_path_1e-16_ohm_m2": 8.12, "lowest_plasma_frequency_eV": 5.72, "highest_plasma_frequency_eV": 5.8, "resistivity_times_mean_free_path_along_best_axis_1e-16_ohm_m2": 8.04, "resistivity_times_mean_free_path_along_worst_axis_1e-16_ohm_m2": 8.29}, "ground_state": {"method": "r²SCAN", "program": "dft", "energy_above_hull_meV_per_atom": 84, "magnetic_order": "none"}, "notes_on_the_results": {"notes": ["The plasma frequency is 5.72 eV in the ab plane and 5.80 along c, with a root mean square of 5.75. On their own k-mesh, these sums have 0.82 states per eV and atom at the Fermi level.", "The resistivity times λ is 8.04 × 10⁻¹⁶ Ω m² in the ab plane and 8.29 along c, with a harmonic mean of 8.12."]}, "run_times": {"this_property": ["r²SCAN single point with band energies, 2 runs (8 atoms, 288 k-points): 12 s (bands at 60 k-points) and 14 s (bands at 153 k-points) on 4 vCPUs (AMD EPYC).", "r²SCAN single point with band energies, 5 runs (8 atoms, 288 k-points): from 7 s (bands at 320 k-points) to 17 s (bands at 851 k-points) on 16 vCPUs (AMD EPYC), summing to 56 s.", "BoltzTraP2, band interpolation and Boltzmann transport, 4 runs (8 atoms): from 6 s (7 bands, 60 irreducible k-points) to 11 s (8 bands, 851 irreducible k-points) on 4 vCPUs (AMD EPYC), summing to 30 s.", "Together these used 19 vCPU-minutes."]}}